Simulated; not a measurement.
{"title": "Selective deposition: the packing of a layer of hexyne [3-hexyne] on bare Cu(111)", "series": [{"series": "Selective deposition: a layer of hexyne [3-hexyne] on each surface", "what_changes": "the surface"}, {"series": "Selective deposition: a layer of each inhibitor on bare Cu(111)", "what_changes": "the inhibitor"}], "layer": "a layer of C₆H₉ from hexyne, held by C–Cu bonds", "equation": "hexyne → C₆H₉* + ½ H₂", "notation": "A star marks what is bound to the surface.", "method": {"slab": "The slab was cut from the bulk crystal, with 4 atomic layers. The lowest 2 are held at the bulk's places. Its pattern was then repeated in a wider cell. For this record DFT relaxed all but the 54 held atoms of the slab's 108 (Cu₁₀₈), in a periodic cell of 13.08 by 13.08 Å at 120° (1.48 nm²) that is 25 Å high.", "dft": "Plane-wave PAW DFT, with a cutoff of 510 eV (around which the plane waves fade out), a 2×2 mesh of k-points shifted from Γ by 0.5 and 0.5 of a step, Gaussian smearing of 0.2 eV and a dipole correction. Each gas is one molecule in a box, at the same cutoff. Structures were converged on r²SCAN+rVV10's own forces, nearly always to 0.04 eV/Å, and to 0.1 unless a doubt says otherwise, by our optimiser, in which a learned potential only chooses the next point. Each energy is then a single point with a search for lower electronic states, magnetic ones included. The values in optB88-vdW, rev-vdW-DF2 and RPBE are such single points on r²SCAN+rVV10's structures, and not those methods' own minima or saddles. RPBE has no dispersion term, so can put a state that dispersion binds, as it does a large adsorbed molecule, far too high.", "form": "Its form is the product of a first reaction on the clean face: scission of one of its C–H bonds. Our rule on r²SCAN+rVV10's rates picked it as the likeliest to last, of the forms that were calculated. The hydrogen that it leaves on the face is taken to go as H₂, with no barrier calculated. The fragment may well go on to lose more, which this layer leaves out.", "search": "Molecules were added one at a time, from 501 starts in all, which the potential PET-MAD (PET-MAD-S 1.6, learned from r²SCAN without spin), with D3(BJ) added, relaxed and ranked. The molecules could change their sites, and evenly spaced starts were tried too. The best were also annealed from 450 K with a second learned potential. At each listed coverage DFT took a few steps from the best few of each search, and relaxed the lowest. A lower packing may exist."}, "known_errors": ["This method's transition states missed our check against measurements: r²SCAN+rVV10 put 18 of 19, mostly of small molecules on silicon and metals, lower against the gas than experiments do, and was off by 0.38 eV on average (76% of their mean size, or 3.7 decades in a rate at 250 °C), and rev-vdW-DF2 by 0.30 eV (59%). A second check judged r²SCAN+rVV10's mean errors by pass marks that we fixed beforehand. Its measurements are mostly of small molecules, and its desorptions mostly of weakly bound ones, near 200 K. The 55 free-energy barriers to desorption from metals were 22% off, mostly too high, which passes, but is no better than guessing one value for all (rev-vdW-DF2 was 30% off, mostly too low, and misses). Without Au and Ag r²SCAN+rVV10's error is 32%, which would miss. The 31 on bare oxides and graphite were 18% off, which passes (rev-vdW-DF2 was 29% off, and misses). The 20 prefactors of desorption were 1.5 decades off, mostly too high, which only just passes, but is no better than guessing one value for all. The 16 free-energy barriers to a first reaction on metals were 26% off, mostly too low, which misses (rev-vdW-DF2 was 26% off, mostly too low, and misses). The 14 free-energy barriers to a layer's decomposition on metals were 51% off, mostly too high, which misses, and is no better than guessing one value for all (rev-vdW-DF2 was 50% off, and misses). The worst was four times too high, in a perfect layer that left its fragments no free site, and 3 more layers gave no value. The 10 chances that a precursor reacts at a collision were 4.2 decades off, too high in 8, which misses, and is no better than guessing one value for all (rev-vdW-DF2 was 4.0 decades off, too high in 8, and misses). About half of those references are our estimates from the dose that saturates a face, whereas the calculation is for its best site. The 12 chances that H₂ or CH₄ reacts at a collision with a metal were 1.6 decades off, too high in 12, which passes (rev-vdW-DF2 was 1.0 decades off, too high in 10, and passes). The 43 full layers' densities were 27% off, which misses. On metals the outcome was right for 42 of 43 molecules that react on heating, and 18 of 27 that leave whole, which misses. Another 5 of its slowest cases hadn't ended. No rate was checked for a precursor of Mo, Ru or Hf, on a native oxide, or for any precursor on a layer.", "Of 30 random early layers that were searched again, twice as hard and from another seed, 28 (nine on conductors) were compared in r²SCAN+rVV10, as the other two had since been given another form. The full layer's count changed in 10 (36%), by one molecule in seven and by two in three, so its density is rough. At the same coverage the mean energy of adding moved by 0.05 eV on average (4% of its mean size), either way. The first molecule's moved by over 0.1 eV in five, and by 0.69 eV (32%) at most.", "Every molecule takes one form, that of the first on the clean face, and counts only if it lies about as close to the face as that. Later reactions, such as further bonds to the face or cross-links, are left out, as are the barriers to adding each molecule. The cell holds a whole number of molecules, so the density comes in steps of 0.67 per nm². A real layer has disorder and gaps that so small a cell can't show.", "Energies are electronic ones, extrapolated to no smearing, with no zero-point, thermal or entropy terms and no spin–orbit coupling. They hold for this slab and coverage, and the slab's size wasn't varied for this case.", "These are calculated steps on ideal slabs, and no forecast of whether or where a film grows, even where the methods agree. A rule that we built on such steps called 22 of 50 published cases of selective deposition rightly (44%), where always saying “no selectivity” gets 25."], "coverages": {"about": "An energy of adding is the equation's, for each molecule that was added since the row before, and is negative where that is favourable. Heights are those of each molecule's top atom above the clean face's four highest heavy atoms. The hidden share and the widest opening (a circle's diameter) are of the molecules' van der Waals spheres, seen from straight above. The spacing is the mean distance to the nearest molecule's foot. Charges are Bader's, for each molecule's largest fragment. All but the energies are r²SCAN+rVV10's.", "in_order": [{"molecules": 0, "per_nm2": 0.0, "dipole_e_Å": 0.01, "work_function_eV": 4.94}, {"molecules": 1, "per_nm2": 0.7, "energy_of_adding_eV": {"r²SCAN+rVV10": -0.95, "rev-vdW-DF2": -0.55, "optB88-vdW": -0.49, "RPBE": 0.91}, "bonds_to_the_face": {"C–Cu": {"for_each_molecule": 7.0, "mean_Å": 2.14}}, "heights_Å": [4.3], "spacing_Å": 13.1, "hidden_share": 0.24, "widest_opening_Å": 8.2, "charge_e": -0.51, "dipole_e_Å": 0.59, "work_function_eV": 4.24}, {"molecules": 2, "per_nm2": 1.3, "bonds_to_the_face": {"C–Cu": {"for_each_molecule": 7.0, "mean_Å": 2.12}}, "heights_Å": [4.3, 4.3], "spacing_Å": 4.4, "hidden_share": 0.47, "widest_opening_Å": 5.6, "charge_e": -0.56, "dipole_e_Å": 1.0, "work_function_eV": 3.74}, {"molecules": 3, "per_nm2": 2.0, "bonds_to_the_face": {"C–Cu": {"for_each_molecule": 7.0, "mean_Å": 2.13}}, "heights_Å": [4.3, 4.3, 4.4], "spacing_Å": 6.4, "hidden_share": 0.71, "widest_opening_Å": 4.0, "charge_e": -0.6, "dipole_e_Å": 1.28, "work_function_eV": 3.4}, {"molecules": 4, "per_nm2": 2.7, "is": "the full layer", "bonds_to_the_face": {"C–Cu": {"for_each_molecule": 7.0, "mean_Å": 2.12}}, "heights_Å": [4.3, 4.4, 4.4, 5.0], "spacing_Å": 4.9, "hidden_share": 0.88, "widest_opening_Å": 2.2, "charge_e": -0.64, "dipole_e_Å": 1.44, "work_function_eV": 3.19}, {"molecules": 5, "per_nm2": 3.4, "is": "one more than the full layer", "bonds_to_the_face": {"C–Cu": {"for_each_molecule": 5.6, "mean_Å": 2.12}}, "heights_Å": [4.7, 4.9, 4.9, 5.0, 5.0], "spacing_Å": 4.6, "hidden_share": 0.96, "widest_opening_Å": 0.9, "charge_e": -0.61, "dipole_e_Å": 1.46, "work_function_eV": 3.16}]}, "full_layer": {"criterion": "By our own criterion the layer is full once further molecules would each gain over 0.7 eV less than the first, on average. That is, roughly and within bounds of our own, how much more weakly a molecule could bind and still be taken up and stay at 200 °C.", "molecules": 4, "per_nm2": 2.7, "count_by_each_method_among_the_listed_coverages": {"r²SCAN+rVV10": 4, "rev-vdW-DF2": 4, "optB88-vdW": 5, "RPBE": 3}}, "values": [{"quantity": "the energy of adding the first molecule", "eV": {"r²SCAN+rVV10": -0.95, "rev-vdW-DF2": -0.55, "optB88-vdW": -0.49, "RPBE": 0.91}, "agreement": "The slab's 3 methods with dispersion agree on the sign, and span 0.46 eV, or 48% of r²SCAN+rVV10's value. RPBE, without dispersion, has the opposite sign to r²SCAN+rVV10."}, {"quantity": "the mean energy of adding a molecule, up to the full layer", "eV": {"r²SCAN+rVV10": -0.81, "rev-vdW-DF2": -0.41, "optB88-vdW": -0.38, "RPBE": 1.28}, "agreement": "The slab's 3 methods with dispersion agree on the sign, and span 0.43 eV, or 53% of r²SCAN+rVV10's value. RPBE, without dispersion, has the opposite sign to r²SCAN+rVV10."}], "notes": ["On a 3×3 mesh of k-points, r²SCAN+rVV10 moves the first molecule's energy by -0.04 eV (4%).", "On a 3×3 mesh of k-points, r²SCAN+rVV10 moves the full layer's mean energy by -0.03 eV (4%)."], "structure": {"about": "The full layer as r²SCAN+rVV10 relaxed it, in Å, without the hydrogens on carbon. The vacuum lies along +z.", "cell_in_the_plane": [[13.08, 0.0], [-6.54, 11.33]], "molecules": ["C 0.69 9.93 15.12; C 0.34 11.19 14.39; C -0.85 11.35 13.69; C -2.20 11.26 13.67; C -2.93 11.26 15.00; C -2.91 12.65 15.64", "C -1.65 6.17 15.15; C -1.17 4.99 14.36; C 0.05 4.95 13.70; C 1.40 5.03 13.67; C 2.19 5.06 14.97; C 2.16 6.46 15.57", "C 9.22 2.55 15.03; C 9.82 1.33 14.38; C 11.05 1.33 13.74; C 12.39 1.35 13.69; C 13.23 1.48 14.95; C 12.47 1.67 16.26", "C 6.12 9.29 15.27; C 5.21 8.47 14.40; C 5.64 7.36 13.71; C 6.58 6.36 13.67; C 7.05 5.73 14.97; C 5.99 4.85 15.62"], "atoms_of_the_face_that_they_are_bonded_to": "Cu -1.46 5.06 12.25; Cu -1.45 2.57 12.13; Cu 0.75 3.69 12.17; Cu 2.82 5.01 12.17; Cu 0.70 1.20 12.17; Cu 7.23 5.08 12.19; Cu 2.95 -0.01 12.19; Cu 5.07 1.35 12.23; Cu -1.49 9.96 12.16; Cu 7.26 0.00 12.27; Cu 9.47 1.25 12.28; Cu 11.66 -0.11 12.24; Cu 0.74 6.39 12.20; Cu 5.10 8.77 12.25; Cu 4.97 6.20 12.22; Cu 7.38 7.54 12.18"}, "run_times": ["search for a layer's packing with the learned potential PET-MAD and D3(BJ), 6 runs (123 to 198 atoms): 286 to 854 s each on 32 vCPUs (AMD EPYC, Intel Xeon).", "r²SCAN+rVV10 relaxation, with the learned potential PET-MAD choosing the steps, 3 runs (108 to 153 atoms): 65 to 274 s each on 16 vCPUs (AMD EPYC).", "r²SCAN+rVV10 single point, with a search for lower electronic states, 8 runs (108 to 183 atoms): 711 to 1,324 s each on 16 vCPUs (AMD EPYC).", "anneals by molecular dynamics, and relaxations with a learned potential, and not DFT, 5 runs (123 to 183 atoms): 145 to 184 s each on one shared H100.", "r²SCAN+rVV10 start of a relaxation, with the learned potential PET-MAD choosing the steps, 25 runs (123 to 183 atoms): 166 to 591 s each on 16 vCPUs (AMD EPYC).", "r²SCAN+rVV10 relaxation of a molecule in the DFT code, with the learned potential PET-MAD choosing the steps, 2 runs (2 to 16 atoms): 13 to 45 s each on 8 vCPUs (AMD EPYC).", "r²SCAN+rVV10 single point of a molecule in the DFT code, with a search for lower electronic states, 2 runs (2 to 16 atoms): 14 to 49 s each on 8 vCPUs (AMD EPYC).", "search for a layer's weakest molecule with the learned potential PET-MAD and D3(BJ) (168 atoms): 89 s on 16 vCPUs (AMD EPYC).", "rev-vdW-DF2 single point, with a search for lower electronic states, 7 runs (108 to 183 atoms): 336 to 828 s each on 16 vCPUs (AMD EPYC).", "optB88-vdW single point, with a search for lower electronic states, 7 runs (108 to 183 atoms): 463 to 827 s each on 16 vCPUs (AMD EPYC).", "RPBE single point, with a search for lower electronic states, 7 runs (108 to 183 atoms): 483 to 820 s each on 16 vCPUs (AMD EPYC).", "rev-vdW-DF2 single point of a molecule in the DFT code, with a search for lower electronic states, 2 runs (2 to 16 atoms): 14 to 28 s each on 8 vCPUs (AMD EPYC).", "optB88-vdW single point of a molecule in the DFT code, with a search for lower electronic states, 2 runs (2 to 16 atoms): 14 to 27 s each on 8 vCPUs (AMD EPYC).", "RPBE single point of a molecule in the DFT code, with a search for lower electronic states, 2 runs (2 to 16 atoms): 7 to 15 s each on 8 vCPUs (AMD EPYC).", "r²SCAN+rVV10 single point, with a search for lower electronic states, 3 runs (108 to 168 atoms): 589 to 881 s each on 32 vCPUs (AMD EPYC)."]}